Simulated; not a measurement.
{"formula": "LaFe4Sb12", "space_group": "Im-3", "property": "sound speeds, the Debye temperature, and rough estimates of the thermal conductivity", "method": {"name": "Christoffel's equation for sound, starting from the crystal as relaxed in MS2", "program": "VASP 6.6.1", "in_general": "The elastic constants, from strained cells in the ground state's own method, give the speeds and the Debye temperature. Cahill's model gives the conductivity of a glass, and Slack's formula a rough one for the crystal, with no scattering calculated and the anharmonicity guessed from Poisson's ratio. In our test on 51 measured crystals, with r²SCAN's elastic constants, Slack's was typically off by a factor of 2.6, either way. The ground state's own program gives the stresses. Our own scripts fit the elastic constants to them, and apply the published formulas."}, "structure": {"cell": {"a": 9.1}, "sites": [["La", "2a", 0, 0, 0], ["Fe", "8c", 0.25, 0.25, 0.25], ["Sb", "24g", 0, 0.1623, 0.336]], "relaxed_in": "MS2", "starting_structure": "a calculated one from the Materials Project"}, "values": {"longitudinal_sound_speed_of_a_polycrystal_in_km/s": null, "shear_sound_speed_of_a_polycrystal_in_km/s": null, "Debye_mean_of_the_sound_speeds_in_km/s": null, "highest_sound_speed_in_any_direction_in_km/s": null, "lowest_sound_speed_in_any_direction_in_km/s": null, "acoustic_impedance_of_a_polycrystal_in_MRayl": null, "Debye_temperature_from_the_elastic_constants_in_K": null, "least_lattice_thermal_conductivity_at_300_K_by_Cahill's_model_in_W/(m_K)": null, "lattice_thermal_conductivity_at_300_K_by_Slack's_formula_in_W/(m_K)": null}, "notes_on_the_results": {"notes": ["Sound, from the elastic constants by VASP's MS2: not settled, since a strained cell's calculation failed."]}, "run_times": {"this_calculation": ["The learned potential PET-OMat, finite-difference Hessian to precondition DFT's relaxation, 3 runs: from 9 s (34 atoms) to 12 s (17 atoms) on 4 vCPUs (AMD EPYC), summing to 33 s.", "VASP, MS2 relaxation, 2 runs (34 atoms, 54 k-points, spin-polarised): 5.8 h (8 steps) and 6.3 h (4 steps) on 32 vCPUs (AMD EPYC).", "VASP, MS2 relaxation in a fixed cell for the elastic constants, unfinished (17 atoms, 6×6×6 k-mesh, spin-polarised): 5.0 h on 32 vCPUs (AMD EPYC).", "Together these used 547 vCPU-hours."]}}